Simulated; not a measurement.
{"formula": "CoNi", "space_group": "Cm", "property": "plasma frequency and Fermi velocity", "method": {"name": "r²SCAN", "program": "The DFT code and BoltzTraP2 26.3.1", "known_error": "In our tests on 28 metals, its plasma frequencies missed the measured ones by 13% in the median and were mostly too high, most of all in the magnets Fe and FeSn, at 1.7 and 2.6 times the measured."}, "notes": ["BoltzTraP2 interpolated the bands from 845 irreducible k-points. The sums over the Fermi surface are at 300 K, without spin–orbit coupling. The plasma frequency is Drude's, unscreened. All electrons are taken to have one mean free path λ, which isn't calculated. Correlations that make electrons heavier are left out.", "These are the figures of the magnetic order that is given, and can change much with that order.", "The remaining notes are on the crystal's structure and ground state.", "r²SCAN puts the magnetic metals Cr, Fe and Co too low in energy beside many of their compounds, so one that has been made can seem unstable, most of all where that element is among its competing phases.", "r²SCAN can give a metal moments that are too large, or that the real one lacks, and can choose the wrong order."], "structure": {"cell": {"a": 9.128, "b": 2.45, "c": 5.879, "beta": 104.65}, "sites": [["Co", "2a", 0, 0, 0], ["Co", "2a", 0.0575, 0, 0.6164], ["Co", "2a", 0.3896, 0, 0.2806], ["Ni", "2a", 0.3342, 0, 0.6675], ["Ni", "2a", 0.666, 0, 0.3328], ["Ni", "2a", 0.7237, 0, 0.9486]], "relaxed_in": "r²SCAN", "starting_structure": "a calculated one from the Alexandria database"}, "values": {"plasma_frequency_eV": 6.55, "rms_fermi_velocity_1e5_m_per_s": 4.55, "resistivity_times_mean_free_path_1e-16_ohm_m2": 7.45, "lowest_plasma_frequency_eV": 6.07, "highest_plasma_frequency_eV": 7.34, "resistivity_times_mean_free_path_along_best_axis_1e-16_ohm_m2": 5.56, "resistivity_times_mean_free_path_along_worst_axis_1e-16_ohm_m2": 9.44, "spin_polarisation_of_current_percent": 67}, "ground_state": {"method": "r²SCAN", "program": "dft", "energy_above_hull_meV_per_atom": 28, "magnetic_order": "ferromagnetic"}, "notes_on_the_results": {"notes": ["The plasma frequency is 7.34 eV along b, 6.16 at 8° from the normal to the bc plane and 6.07 at 8° from c, with a root mean square of 6.55.", "The resistivity times λ is 5.56 × 10⁻¹⁶ Ω m² along b, 8.55 at 3° from a and 9.44 at 3° from the normal to the ab plane, with a harmonic mean of 7.45.", "The mean plasma frequency is 5.98 eV for the majority spin and 2.66 eV for the minority spin, which add in squares. In these sums the two spins have 0.13 and 0.71 states per eV and atom, with root-mean-square velocities of 10.5 and 2.01 × 10⁵ m/s. With one relaxation time, the current's spin polarisation is 67%, in favour of the majority spin.", "The remaining notes are on the crystal's structure and ground state.", "The crystal lies 28 meV per atom above another structure of this formula, one from our own calculations in space group Pmma."]}, "run_times": {"this_property": ["r²SCAN single point with band energies, 4 runs (6 atoms, 1,536 k-points, spin-polarised): from 43 s (bands at 314 k-points) to 70 s (bands at 422 k-points) on 16 vCPUs (Intel Xeon), summing to 3.9 min.", "BoltzTraP2, band interpolation and Boltzmann transport, 2 runs (6 atoms): 30 s (16 bands, 314 irreducible k-points) and 34 s (15 bands, 845 irreducible k-points) on 4 vCPUs (Intel Xeon).", "Together these used 66 vCPU-minutes."]}}